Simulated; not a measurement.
{"formula": "BaMn(PO4)ClF", "space_group": "P2_1/c", "property": "effective masses", "method": {"name": "r²SCAN+U without spin–orbit coupling or phonons, as the bare bands' conductivity masses, averaged over each edge's carriers at 300 K", "program": "The DFT code and BoltzTraP2 26.3.1"}, "notes": ["A carrier's mass is the harmonic mean over directions.", "The distance to the next band is the least at one k-point, among the states within 0.1 eV of the edge.", "The moments are held in their order, which a real crystal may have lost at 300 K. Another order, even of nearly the same energy, can halve or double a heavy mass.", "Values are capped at 50 mₑ. A heavier mass is only rough, and the interpolation's noise can make it far too light.", "These masses can depend strongly on the U, and with the same U two codes differed by a quarter in one of our tests. Real carriers in such a crystal may hop as small polarons, which are left out.", "Coordinates of k are in the reciprocal axes of the conventional cell.", "The remaining notes are on the crystal's structure and ground state.", "In our tests on oxides, the gap in r²SCAN with a U missed measured ones by 0.5 eV on average, and was about as often too wide as too narrow.", "r²SCAN+U can choose the wrong magnetic order, or give one to a crystal that really has none."], "caution": "Some of these results are doubtful; see the notes after them.", "structure": {"cell": {"a": 7.305, "b": 8.597, "c": 8.937, "beta": 107.42}, "sites": [["Ba", "4e", 0.0423, 0.2301, 0.3847], ["Mn", "4e", 0.3878, 0.0013, 0.7256], ["P", "4e", 0.4486, 0.7485, 0.9884], ["O", "4e", 0.3153, 0.6544, 0.3555], ["O", "4e", 0.3181, 0.6534, 0.0606], ["O", "4e", 0.4113, 0.1507, 0.8871], ["O", "4e", 0.4171, 0.1454, 0.5717], ["Cl", "4e", 0.2321, 0.0332, 0.1724], ["F", "4e", 0.0936, 0.0697, 0.6555]], "relaxed_in": "r²SCAN+U (U = 1.7 eV on Mn)", "starting_structure": "a calculated one from the Materials Project"}, "values": {"electron_mass_mₑ": 0.73, "electron_masses_by_direction_mₑ": {"along c": 0.47, "along b": 0.51, "normal to the bc plane": "over 50"}, "electron_density_of_states_mass_mₑ": 2.0, "effective_density_of_conduction_states_at_300_K_per_cm3": 6.9e+19, "conduction_bottom_at": "Γ", "distance_to_the_next_conduction_band_of_its_spin_eV": 1.21, "hole_mass_mₑ": 3.7, "hole_masses_by_direction_mₑ": {"at 4° from c": 2.5, "along b": 2.9, "at 4° from the normal to the bc plane": 13}, "hole_density_of_states_mass_mₑ": 4.0, "effective_density_of_valence_states_at_300_K_per_cm3": 2e+20, "valence_top_at": "zone-boundary point k = (0.5, 0, 0)", "distance_to_the_next_valence_band_of_its_spin_eV": 0.15}, "ground_state": {"method": "r²SCAN+U", "program": "dft", "energy_above_hull_meV_per_atom": 0, "magnetic_order": "antiferromagnetic"}, "notes_on_the_results": {"notes": ["The conduction band comes within 0.02 eV of its bottom at the zone-boundary point k = (0.5, 0, 0) too.", "Electrons, whose edge lies at Γ: 0.47 mₑ along c, 0.51 along b and 2400 normal to the bc plane, with a harmonic mean of 0.73. Their band comes within 0.02 eV of that edge at the zone-boundary point k = (0.5, 0, 0), where the gap counts as direct. Their density-of-states mass, with all bands and valleys, is 1.96 mₑ. At the edge's own wavevector, the next band of its spin lies 1.39 eV higher. Among the states within 0.1 eV of the edge, that vertical distance falls to about 1.21 eV.", "The gap of these bands, 1.09 eV, is well under HSE06's, 2.57, but HSE06 can overstate the gaps of such compounds, so either may be the nearer."], "on_the_method": {"known_error": "We have no test on magnets or on bands as narrow as its holes', whose masses depend strongly on the functional and the U, and whose real carriers often hop as small polarons."}}, "run_times": {"this_property": ["r²SCAN+U single point with band energies, 5 runs (36 atoms, 72 k-points, spin-polarised): from 1.8 min (bands at 40 k-points) to 6.7 min (bands at 320 k-points) on 16 vCPUs (AMD EPYC), summing to 21 min.", "BoltzTraP2, band interpolation and Boltzmann transport (36 atoms, 6 bands, 519 irreducible k-points): 4 s on 4 vCPUs (AMD EPYC).", "Together these used 5.7 vCPU-hours."]}}